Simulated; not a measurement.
{"series": "Oxygen vacancies in amorphous oxides with Sn:Zn = 1:2 and no In", "what_changes": "the added cation, which is a seventh of all, with the O that keeps every cation fully oxidised, and the cells' size and rate of cooling where the members' names differ in them. Size alone can do as much as a cation, since In-rich cells of 60 metal atoms quenched 2 to 3% denser than those of 72. Films of In, Ga and Zn alone, but for In₂O₃ in its smaller cells, were quenched by another version of the learned potential", "about": "These values are gathered from the members' own records, and the series may have further members that aren't given here. A pair of members is compared in the methods that have both. The methods disagree on it if two put it in opposite orders, each by more than any stated margin, and it's otherwise too close to tell if one is within that margin. Signs are counted likewise. A percentage is null where the mean size is within the margin. Agreement between methods doesn't show that they're right.", "quantities": [{"quantity": "the share of sites that aren't at charge +2 with the Fermi level at the conduction edge, before any hop, in %", "methods_and_checks": ["Plane-wave PAW DFT, in periodic amorphous cells of 52 to 72 metal atoms that a learned potential quenched and r²SCAN relaxed. r²SCAN found the structures, and the hybrids are single points there. DD-PBE0 has 1/ε∞ of exact exchange, and HISS is a double range-separated hybrid. \"HSE06, relaxed\" is no single point, but has each structure converged again in HSE06. At each charge DFT relaxed starting structures about the site, and for a full shell that stayed there a learned potential proposed more. The lowest form at the site was taken, which needn't be the lowest in the cell. Where hops were searched, it then settled, step by step, into any lower minimum that it reaches with its electrons kept, either over less than 0.2 eV or, if that minimum is no hop away, by a way no higher than its lowest hop. Values are for the settled form unless they say otherwise. A vacancy lies at that O site of the perfect film which is left over when all O are matched to those by the least movement, so it can move while trapped electrons stay on some of the same metals. An ionised one often settles at another site, and its main level then includes that move. Annealing, which wasn't done, would let an ionised one find lower sites and the glass close up further about it, and so raise its levels. Where no other start held two electrons, some moved metals or an O by 1 to 3 Å to make room for them, and how fast such a form arises is unknown. A formation energy has the Fermi level at the conduction edge, counts O from ½O₂ and H from ½H₂ at rest, and has Kumagai and Oba's correction for a charge's images. A level (q/q′) is the Fermi level at which those charges tie. Levels are counted from the same method's conduction edge in the perfect cell, with its atoms at rest, so a negative one is in the gap and a positive one in the band. A site that traps nothing in r²SCAN counts as a donor in the hybrids too, in which no search was made. A random sample of defects was repeated, across some tens of amorphous oxides of In or Sn with various other cations. From each method's conduction edge, 136 levels lay on average 0.53 eV higher in r²SCAN than in the RPA with G₀W₀'s edge, and 0.38 higher in HSE06 (20 and 14% of G₀W₀'s gap). DD-PBE0's and HISS's differed from the RPA's by 2 and 4% of it (root mean squares), though their gaps are 19 and 23% wider. None of those was a one-electron level, or that of a hydroxyl's own search. Shallow forms may ionise in a larger cell. Nothing that this method gives for defects in this film has been checked against measurements. Against six measured amorphous oxides with Sn or Mg, HSE06's gaps were on average 31% too narrow, and HISS's and DD-PBE0's 12 and 15% off (root mean squares). What follows is of the same method in oxides of In, Ga and Zn alone. We found no measured thermodynamic level or formation energy of this defect in an amorphous film, so those and their trends with composition are unchecked. In crystalline ZnO, each method makes the vacancy deep, with no stable +1 charge, as is observed. Its filled level's depth there was 32% (1.0 eV) less than its absorption peak's energy in HSE06, which misses our bar of 0.8 eV, and 9 to 11% less in DD-PBE0 and HISS. With no bar set, 53 neutral vacancies' filled levels in amorphous InGaZnO₄ were compared with the mean optical depths of states in two sorts of transistor, which were put down to vacancies only by comparison with DFT. On average HSE06's were 17 and 31% too shallow, DD-PBE0's 36 and 13% too deep, and HISS's within 15%. HSE06's gap of amorphous InGaZnO₄ is 21% under measured ones, and DD-PBE0's and HISS's are 8 to 9% over."], "members": [{"member": "Sn:Zn = 1:2, in cells of 154 atoms, cooled at 30 K/ps", "note": "Of 24 sites.", "r²SCAN": 33.0, "HSE06": 58.0, "HISS": 62.0}, {"member": "Al:Sn:Zn = 1:2:4, in cells of 165 atoms, cooled at 30 K/ps", "note": "Of 12 sites.", "r²SCAN": 50.0, "HSE06": 92.0, "DD-PBE0": 100.0, "HISS": 100.0}, {"member": "Ga:Sn:Zn = 1:2:4, in cells of 165 atoms, cooled at 30 K/ps", "note": "Of 12 sites.", "r²SCAN": 50.0, "HSE06": 58.0, "DD-PBE0": 83.0, "HISS": 75.0}]}, {"quantity": "the mean over sites of the level (+2/0) from the conduction edge, in eV", "methods_and_checks": ["Plane-wave PAW DFT, in periodic amorphous cells of 52 to 72 metal atoms that a learned potential quenched and r²SCAN relaxed. r²SCAN found the structures, and the hybrids are single points there. DD-PBE0 has 1/ε∞ of exact exchange, and HISS is a double range-separated hybrid. \"HSE06, relaxed\" is no single point, but has each structure converged again in HSE06. At each charge DFT relaxed starting structures about the site, and for a full shell that stayed there a learned potential proposed more. The lowest form at the site was taken, which needn't be the lowest in the cell. Where hops were searched, it then settled, step by step, into any lower minimum that it reaches with its electrons kept, either over less than 0.2 eV or, if that minimum is no hop away, by a way no higher than its lowest hop. Values are for the settled form unless they say otherwise. A vacancy lies at that O site of the perfect film which is left over when all O are matched to those by the least movement, so it can move while trapped electrons stay on some of the same metals. An ionised one often settles at another site, and its main level then includes that move. Annealing, which wasn't done, would let an ionised one find lower sites and the glass close up further about it, and so raise its levels. Where no other start held two electrons, some moved metals or an O by 1 to 3 Å to make room for them, and how fast such a form arises is unknown. A formation energy has the Fermi level at the conduction edge, counts O from ½O₂ and H from ½H₂ at rest, and has Kumagai and Oba's correction for a charge's images. A level (q/q′) is the Fermi level at which those charges tie. Levels are counted from the same method's conduction edge in the perfect cell, with its atoms at rest, so a negative one is in the gap and a positive one in the band. A site that has no such form, as one that traps nothing, has no value. Two sites of a cell that give the same values, as where they lead to one form, count once. The methods share their sites, so they can agree on a difference that is only the sites' scatter, and the margin is only about one standard error of a difference. A random sample of defects was repeated, across some tens of amorphous oxides of In or Sn with various other cations. From each method's conduction edge, 136 levels lay on average 0.53 eV higher in r²SCAN than in the RPA with G₀W₀'s edge, and 0.38 higher in HSE06 (20 and 14% of G₀W₀'s gap). DD-PBE0's and HISS's differed from the RPA's by 2 and 4% of it (root mean squares), though their gaps are 19 and 23% wider. None of those was a one-electron level, or that of a hydroxyl's own search. Shallow forms may ionise in a larger cell. Nothing that this method gives for defects in this film has been checked against measurements. Against six measured amorphous oxides with Sn or Mg, HSE06's gaps were on average 31% too narrow, and HISS's and DD-PBE0's 12 and 15% off (root mean squares). What follows is of the same method in oxides of In, Ga and Zn alone. We found no measured thermodynamic level or formation energy of this defect in an amorphous film, so those and their trends with composition are unchecked. In crystalline ZnO, each method makes the vacancy deep, with no stable +1 charge, as is observed. Its filled level's depth there was 32% (1.0 eV) less than its absorption peak's energy in HSE06, which misses our bar of 0.8 eV, and 9 to 11% less in DD-PBE0 and HISS. With no bar set, 53 neutral vacancies' filled levels in amorphous InGaZnO₄ were compared with the mean optical depths of states in two sorts of transistor, which were put down to vacancies only by comparison with DFT. On average HSE06's were 17 and 31% too shallow, DD-PBE0's 36 and 13% too deep, and HISS's within 15%. HSE06's gap of amorphous InGaZnO₄ is 21% under measured ones, and DD-PBE0's and HISS's are 8 to 9% over."], "members": [{"member": "Sn:Zn = 1:2, in cells of 154 atoms, cooled at 30 K/ps", "note": "Over 24 of 24 sites, with a standard error of about 0.09. At 1 of those 24 sites it rests on a form that is shallow in r²SCAN, with a filled level over the conduction edge or within 0.3 eV of it, and half or more of such forms ionised in a larger cell of an In–Ga–Zn oxide.", "r²SCAN": 0.19, "HSE06": 0.0, "DD-PBE0": -0.37, "HISS": -0.3, "HSE06, relaxed": -0.05}, {"member": "Al:Sn:Zn = 1:2:4, in cells of 165 atoms, cooled at 30 K/ps", "note": "Over 12 of 12 sites, with a standard error of about 0.10.", "r²SCAN": -0.06, "HSE06": -0.29, "DD-PBE0": -0.73, "HISS": -0.6, "HSE06, relaxed": -0.33}, {"member": "Ga:Sn:Zn = 1:2:4, in cells of 165 atoms, cooled at 30 K/ps", "note": "Over 12 of 12 sites, with a standard error of about 0.16. At 1 of those 12 sites it rests on a form that is shallow in r²SCAN, with a filled level over the conduction edge or within 0.3 eV of it, and half or more of such forms ionised in a larger cell of an In–Ga–Zn oxide.", "r²SCAN": 0.23, "HSE06": 0.02, "DD-PBE0": -0.37, "HISS": -0.28, "HSE06, relaxed": -0.02}], "agreement": {"margin": 0.22, "all methods": {"on_each_member's_sign": {"agree": 0, "disagree": 1, "too_close_to_tell": 2}, "on_each_pair's_order": {"agree": 2, "disagree": 0, "too_close_to_tell": 1}}, "HSE06 against r²SCAN": {"on_each_member's_sign": {"agree": 0, "disagree": 0, "too_close_to_tell": 3}, "on_each_pair's_order": {"agree": 2, "disagree": 0, "too_close_to_tell": 1}, "mean_difference": -0.21, "mean_absolute_difference_as_percent_of_the_mean_size": null, "mean_absolute_difference_in_changes_between_members_as_percent_of_their_mean_size": null}, "DD-PBE0 against r²SCAN": {"on_each_member's_sign": {"agree": 0, "disagree": 1, "too_close_to_tell": 2}, "on_each_pair's_order": {"agree": 2, "disagree": 0, "too_close_to_tell": 1}, "mean_difference": -0.61, "mean_absolute_difference_as_percent_of_the_mean_size": null, "mean_absolute_difference_in_changes_between_members_as_percent_of_their_mean_size": null}, "HISS against r²SCAN": {"on_each_member's_sign": {"agree": 0, "disagree": 1, "too_close_to_tell": 2}, "on_each_pair's_order": {"agree": 2, "disagree": 0, "too_close_to_tell": 1}, "mean_difference": -0.513, "mean_absolute_difference_as_percent_of_the_mean_size": null, "mean_absolute_difference_in_changes_between_members_as_percent_of_their_mean_size": null}, "HSE06, relaxed against r²SCAN": {"on_each_member's_sign": {"agree": 0, "disagree": 0, "too_close_to_tell": 3}, "on_each_pair's_order": {"agree": 2, "disagree": 0, "too_close_to_tell": 1}, "mean_difference": -0.253, "mean_absolute_difference_as_percent_of_the_mean_size": null, "mean_absolute_difference_in_changes_between_members_as_percent_of_their_mean_size": null}}}, {"quantity": "the mean over sites of the level (+2/0) from the conduction edge once each charge has made the most downhill of its lowest few hops, if any, in eV", "methods_and_checks": ["Plane-wave PAW DFT, in periodic amorphous cells of 52 to 72 metal atoms that a learned potential quenched and r²SCAN relaxed. r²SCAN found the structures, and the hybrids are single points there. DD-PBE0 has 1/ε∞ of exact exchange, and HISS is a double range-separated hybrid. \"HSE06, relaxed\" is no single point, but has each structure converged again in HSE06. At each charge DFT relaxed starting structures about the site, and for a full shell that stayed there a learned potential proposed more. The lowest form at the site was taken, which needn't be the lowest in the cell. Where hops were searched, it then settled, step by step, into any lower minimum that it reaches with its electrons kept, either over less than 0.2 eV or, if that minimum is no hop away, by a way no higher than its lowest hop. Values are for the settled form unless they say otherwise. A vacancy lies at that O site of the perfect film which is left over when all O are matched to those by the least movement, so it can move while trapped electrons stay on some of the same metals. An ionised one often settles at another site, and its main level then includes that move. Annealing, which wasn't done, would let an ionised one find lower sites and the glass close up further about it, and so raise its levels. Where no other start held two electrons, some moved metals or an O by 1 to 3 Å to make room for them, and how fast such a form arises is unknown. A formation energy has the Fermi level at the conduction edge, counts O from ½O₂ and H from ½H₂ at rest, and has Kumagai and Oba's correction for a charge's images. A level (q/q′) is the Fermi level at which those charges tie. Levels are counted from the same method's conduction edge in the perfect cell, with its atoms at rest, so a negative one is in the gap and a positive one in the band. A site that has no such form, as one that traps nothing, has no value. Two sites of a cell that give the same values, as where they lead to one form, count once. The methods share their sites, so they can agree on a difference that is only the sites' scatter, and the margin is only about one standard error of a difference. A random sample of defects was repeated, across some tens of amorphous oxides of In or Sn with various other cations. From each method's conduction edge, 136 levels lay on average 0.53 eV higher in r²SCAN than in the RPA with G₀W₀'s edge, and 0.38 higher in HSE06 (20 and 14% of G₀W₀'s gap). DD-PBE0's and HISS's differed from the RPA's by 2 and 4% of it (root mean squares), though their gaps are 19 and 23% wider. None of those was a one-electron level, or that of a hydroxyl's own search. Shallow forms may ionise in a larger cell. Nothing that this method gives for defects in this film has been checked against measurements. Against six measured amorphous oxides with Sn or Mg, HSE06's gaps were on average 31% too narrow, and HISS's and DD-PBE0's 12 and 15% off (root mean squares). What follows is of the same method in oxides of In, Ga and Zn alone. We found no measured thermodynamic level or formation energy of this defect in an amorphous film, so those and their trends with composition are unchecked. In crystalline ZnO, each method makes the vacancy deep, with no stable +1 charge, as is observed. Its filled level's depth there was 32% (1.0 eV) less than its absorption peak's energy in HSE06, which misses our bar of 0.8 eV, and 9 to 11% less in DD-PBE0 and HISS. With no bar set, 53 neutral vacancies' filled levels in amorphous InGaZnO₄ were compared with the mean optical depths of states in two sorts of transistor, which were put down to vacancies only by comparison with DFT. On average HSE06's were 17 and 31% too shallow, DD-PBE0's 36 and 13% too deep, and HISS's within 15%. HSE06's gap of amorphous InGaZnO₄ is 21% under measured ones, and DD-PBE0's and HISS's are 8 to 9% over."], "members": [{"member": "Sn:Zn = 1:2, in cells of 154 atoms, cooled at 30 K/ps", "note": "Over 24 of 24 sites, with a standard error of about 0.09. At 1 of those 24 sites it rests on a form that is shallow in r²SCAN, with a filled level over the conduction edge or within 0.3 eV of it, and half or more of such forms ionised in a larger cell of an In–Ga–Zn oxide.", "r²SCAN": 0.29, "HSE06": 0.09, "DD-PBE0": -0.28, "HISS": -0.21, "HSE06, relaxed": 0.04}, {"member": "Al:Sn:Zn = 1:2:4, in cells of 165 atoms, cooled at 30 K/ps", "note": "Over 11 of 12 sites, with a standard error of about 0.08.", "r²SCAN": 0.05, "HSE06": -0.16, "DD-PBE0": -0.6, "HISS": -0.47, "HSE06, relaxed": -0.2}, {"member": "Ga:Sn:Zn = 1:2:4, in cells of 165 atoms, cooled at 30 K/ps", "note": "Over 12 of 12 sites, with a standard error of about 0.12. At 1 of those 12 sites it rests on a form that is shallow in r²SCAN, with a filled level over the conduction edge or within 0.3 eV of it, and half or more of such forms ionised in a larger cell of an In–Ga–Zn oxide.", "r²SCAN": 0.24, "HSE06": 0.03, "DD-PBE0": -0.36, "HISS": -0.3, "HSE06, relaxed": -0.01}], "agreement": {"margin": 0.17, "all methods": {"on_each_member's_sign": {"agree": 0, "disagree": 2, "too_close_to_tell": 1}, "on_each_pair's_order": {"agree": 1, "disagree": 0, "too_close_to_tell": 2}}, "HSE06 against r²SCAN": {"on_each_member's_sign": {"agree": 0, "disagree": 0, "too_close_to_tell": 3}, "on_each_pair's_order": {"agree": 2, "disagree": 0, "too_close_to_tell": 1}, "mean_difference": -0.207, "mean_absolute_difference_as_percent_of_the_mean_size": 106.9, "mean_absolute_difference_in_changes_between_members_as_percent_of_their_mean_size": null}, "DD-PBE0 against r²SCAN": {"on_each_member's_sign": {"agree": 0, "disagree": 2, "too_close_to_tell": 1}, "on_each_pair's_order": {"agree": 2, "disagree": 0, "too_close_to_tell": 1}, "mean_difference": -0.607, "mean_absolute_difference_as_percent_of_the_mean_size": 313.8, "mean_absolute_difference_in_changes_between_members_as_percent_of_their_mean_size": null}, "HISS against r²SCAN": {"on_each_member's_sign": {"agree": 0, "disagree": 2, "too_close_to_tell": 1}, "on_each_pair's_order": {"agree": 1, "disagree": 0, "too_close_to_tell": 2}, "mean_difference": -0.52, "mean_absolute_difference_as_percent_of_the_mean_size": 269.0, "mean_absolute_difference_in_changes_between_members_as_percent_of_their_mean_size": null}, "HSE06, relaxed against r²SCAN": {"on_each_member's_sign": {"agree": 0, "disagree": 0, "too_close_to_tell": 3}, "on_each_pair's_order": {"agree": 2, "disagree": 0, "too_close_to_tell": 1}, "mean_difference": -0.25, "mean_absolute_difference_as_percent_of_the_mean_size": 129.3, "mean_absolute_difference_in_changes_between_members_as_percent_of_their_mean_size": null}}}, {"quantity": "the mean over sites of the formation energy at charge +2, in eV", "methods_and_checks": ["Plane-wave PAW DFT, in periodic amorphous cells of 52 to 72 metal atoms that a learned potential quenched and r²SCAN relaxed. r²SCAN found the structures, and the hybrids are single points there. DD-PBE0 has 1/ε∞ of exact exchange, and HISS is a double range-separated hybrid. \"HSE06, relaxed\" is no single point, but has each structure converged again in HSE06. At each charge DFT relaxed starting structures about the site, and for a full shell that stayed there a learned potential proposed more. The lowest form at the site was taken, which needn't be the lowest in the cell. Where hops were searched, it then settled, step by step, into any lower minimum that it reaches with its electrons kept, either over less than 0.2 eV or, if that minimum is no hop away, by a way no higher than its lowest hop. Values are for the settled form unless they say otherwise. A vacancy lies at that O site of the perfect film which is left over when all O are matched to those by the least movement, so it can move while trapped electrons stay on some of the same metals. An ionised one often settles at another site, and its main level then includes that move. Annealing, which wasn't done, would let an ionised one find lower sites and the glass close up further about it, and so raise its levels. Where no other start held two electrons, some moved metals or an O by 1 to 3 Å to make room for them, and how fast such a form arises is unknown. A formation energy has the Fermi level at the conduction edge, counts O from ½O₂ and H from ½H₂ at rest, and has Kumagai and Oba's correction for a charge's images. A level (q/q′) is the Fermi level at which those charges tie. Levels are counted from the same method's conduction edge in the perfect cell, with its atoms at rest, so a negative one is in the gap and a positive one in the band. A site that has no such form, as one that traps nothing, has no value. Two sites of a cell that give the same values, as where they lead to one form, count once. The methods share their sites, so they can agree on a difference that is only the sites' scatter, and the margin is only about one standard error of a difference. A random sample of defects was repeated, across some tens of amorphous oxides of In or Sn with various other cations. From each method's conduction edge, 136 levels lay on average 0.53 eV higher in r²SCAN than in the RPA with G₀W₀'s edge, and 0.38 higher in HSE06 (20 and 14% of G₀W₀'s gap). DD-PBE0's and HISS's differed from the RPA's by 2 and 4% of it (root mean squares), though their gaps are 19 and 23% wider. None of those was a one-electron level, or that of a hydroxyl's own search. Shallow forms may ionise in a larger cell. Nothing that this method gives for defects in this film has been checked against measurements. Against six measured amorphous oxides with Sn or Mg, HSE06's gaps were on average 31% too narrow, and HISS's and DD-PBE0's 12 and 15% off (root mean squares). What follows is of the same method in oxides of In, Ga and Zn alone. We found no measured thermodynamic level or formation energy of this defect in an amorphous film, so those and their trends with composition are unchecked. In crystalline ZnO, each method makes the vacancy deep, with no stable +1 charge, as is observed. Its filled level's depth there was 32% (1.0 eV) less than its absorption peak's energy in HSE06, which misses our bar of 0.8 eV, and 9 to 11% less in DD-PBE0 and HISS. With no bar set, 53 neutral vacancies' filled levels in amorphous InGaZnO₄ were compared with the mean optical depths of states in two sorts of transistor, which were put down to vacancies only by comparison with DFT. On average HSE06's were 17 and 31% too shallow, DD-PBE0's 36 and 13% too deep, and HISS's within 15%. HSE06's gap of amorphous InGaZnO₄ is 21% under measured ones, and DD-PBE0's and HISS's are 8 to 9% over."], "members": [{"member": "Sn:Zn = 1:2, in cells of 154 atoms, cooled at 30 K/ps", "note": "Over 24 of 24 sites, with a standard error of about 0.17.", "r²SCAN": 2.96, "HSE06": 3.18, "DD-PBE0": 3.98, "HISS": 4.22, "HSE06, relaxed": 3.27}, {"member": "Al:Sn:Zn = 1:2:4, in cells of 165 atoms, cooled at 30 K/ps", "note": "Over 12 of 12 sites, with a standard error of about 0.22.", "r²SCAN": 3.61, "HSE06": 3.84, "DD-PBE0": 4.79, "HISS": 4.85, "HSE06, relaxed": 3.92}, {"member": "Ga:Sn:Zn = 1:2:4, in cells of 165 atoms, cooled at 30 K/ps", "note": "Over 12 of 12 sites, with a standard error of about 0.25.", "r²SCAN": 3.11, "HSE06": 3.33, "DD-PBE0": 4.16, "HISS": 4.33, "HSE06, relaxed": 3.42}], "agreement": {"margin": 0.36, "all methods": {"on_each_member's_sign": {"agree": 3, "disagree": 0}, "on_each_pair's_order": {"agree": 2, "disagree": 0, "too_close_to_tell": 1}}, "HSE06 against r²SCAN": {"on_each_member's_sign": {"agree": 3, "disagree": 0}, "on_each_pair's_order": {"agree": 2, "disagree": 0, "too_close_to_tell": 1}, "mean_difference": 0.223, "mean_absolute_difference_as_percent_of_the_mean_size": 6.9, "mean_absolute_difference_in_changes_between_members_as_percent_of_their_mean_size": 1.5}, "DD-PBE0 against r²SCAN": {"on_each_member's_sign": {"agree": 3, "disagree": 0}, "on_each_pair's_order": {"agree": 2, "disagree": 0, "too_close_to_tell": 1}, "mean_difference": 1.08, "mean_absolute_difference_as_percent_of_the_mean_size": 33.6, "mean_absolute_difference_in_changes_between_members_as_percent_of_their_mean_size": 24.6}, "HISS against r²SCAN": {"on_each_member's_sign": {"agree": 3, "disagree": 0}, "on_each_pair's_order": {"agree": 2, "disagree": 0, "too_close_to_tell": 1}, "mean_difference": 1.24, "mean_absolute_difference_as_percent_of_the_mean_size": 38.4, "mean_absolute_difference_in_changes_between_members_as_percent_of_their_mean_size": 6.2}, "HSE06, relaxed against r²SCAN": {"on_each_member's_sign": {"agree": 3, "disagree": 0}, "on_each_pair's_order": {"agree": 2, "disagree": 0, "too_close_to_tell": 1}, "mean_difference": 0.31, "mean_absolute_difference_as_percent_of_the_mean_size": 9.6, "mean_absolute_difference_in_changes_between_members_as_percent_of_their_mean_size": 0.0}}}, {"quantity": "the mean over sites of the formation energy at charge 0, in eV", "methods_and_checks": ["Plane-wave PAW DFT, in periodic amorphous cells of 52 to 72 metal atoms that a learned potential quenched and r²SCAN relaxed. r²SCAN found the structures, and the hybrids are single points there. DD-PBE0 has 1/ε∞ of exact exchange, and HISS is a double range-separated hybrid. \"HSE06, relaxed\" is no single point, but has each structure converged again in HSE06. At each charge DFT relaxed starting structures about the site, and for a full shell that stayed there a learned potential proposed more. The lowest form at the site was taken, which needn't be the lowest in the cell. Where hops were searched, it then settled, step by step, into any lower minimum that it reaches with its electrons kept, either over less than 0.2 eV or, if that minimum is no hop away, by a way no higher than its lowest hop. Values are for the settled form unless they say otherwise. A vacancy lies at that O site of the perfect film which is left over when all O are matched to those by the least movement, so it can move while trapped electrons stay on some of the same metals. An ionised one often settles at another site, and its main level then includes that move. Annealing, which wasn't done, would let an ionised one find lower sites and the glass close up further about it, and so raise its levels. Where no other start held two electrons, some moved metals or an O by 1 to 3 Å to make room for them, and how fast such a form arises is unknown. A formation energy has the Fermi level at the conduction edge, counts O from ½O₂ and H from ½H₂ at rest, and has Kumagai and Oba's correction for a charge's images. A level (q/q′) is the Fermi level at which those charges tie. Levels are counted from the same method's conduction edge in the perfect cell, with its atoms at rest, so a negative one is in the gap and a positive one in the band. A site that has no such form, as one that traps nothing, has no value. Two sites of a cell that give the same values, as where they lead to one form, count once. The methods share their sites, so they can agree on a difference that is only the sites' scatter, and the margin is only about one standard error of a difference. A random sample of defects was repeated, across some tens of amorphous oxides of In or Sn with various other cations. From each method's conduction edge, 136 levels lay on average 0.53 eV higher in r²SCAN than in the RPA with G₀W₀'s edge, and 0.38 higher in HSE06 (20 and 14% of G₀W₀'s gap). DD-PBE0's and HISS's differed from the RPA's by 2 and 4% of it (root mean squares), though their gaps are 19 and 23% wider. None of those was a one-electron level, or that of a hydroxyl's own search. Shallow forms may ionise in a larger cell. Nothing that this method gives for defects in this film has been checked against measurements. Against six measured amorphous oxides with Sn or Mg, HSE06's gaps were on average 31% too narrow, and HISS's and DD-PBE0's 12 and 15% off (root mean squares). What follows is of the same method in oxides of In, Ga and Zn alone. We found no measured thermodynamic level or formation energy of this defect in an amorphous film, so those and their trends with composition are unchecked. In crystalline ZnO, each method makes the vacancy deep, with no stable +1 charge, as is observed. Its filled level's depth there was 32% (1.0 eV) less than its absorption peak's energy in HSE06, which misses our bar of 0.8 eV, and 9 to 11% less in DD-PBE0 and HISS. With no bar set, 53 neutral vacancies' filled levels in amorphous InGaZnO₄ were compared with the mean optical depths of states in two sorts of transistor, which were put down to vacancies only by comparison with DFT. On average HSE06's were 17 and 31% too shallow, DD-PBE0's 36 and 13% too deep, and HISS's within 15%. HSE06's gap of amorphous InGaZnO₄ is 21% under measured ones, and DD-PBE0's and HISS's are 8 to 9% over."], "members": [{"member": "Sn:Zn = 1:2, in cells of 154 atoms, cooled at 30 K/ps", "note": "Over 24 of 24 sites, with a standard error of about 0.07. At 1 of those 24 sites it rests on a form that is shallow in r²SCAN, with a filled level over the conduction edge or within 0.3 eV of it, and half or more of such forms ionised in a larger cell of an In–Ga–Zn oxide.", "r²SCAN": 3.34, "HSE06": 3.18, "DD-PBE0": 3.23, "HISS": 3.63, "HSE06, relaxed": 3.17}, {"member": "Al:Sn:Zn = 1:2:4, in cells of 165 atoms, cooled at 30 K/ps", "note": "Over 12 of 12 sites, with a standard error of about 0.11.", "r²SCAN": 3.48, "HSE06": 3.27, "DD-PBE0": 3.34, "HISS": 3.64, "HSE06, relaxed": 3.26}, {"member": "Ga:Sn:Zn = 1:2:4, in cells of 165 atoms, cooled at 30 K/ps", "note": "Over 12 of 12 sites, with a standard error of about 0.19. At 1 of those 12 sites it rests on a form that is shallow in r²SCAN, with a filled level over the conduction edge or within 0.3 eV of it, and half or more of such forms ionised in a larger cell of an In–Ga–Zn oxide.", "r²SCAN": 3.57, "HSE06": 3.37, "DD-PBE0": 3.43, "HISS": 3.77, "HSE06, relaxed": 3.38}], "agreement": {"margin": 0.27, "all methods": {"on_each_member's_sign": {"agree": 3, "disagree": 0}, "on_each_pair's_order": {"agree": 0, "disagree": 0, "too_close_to_tell": 3}}, "HSE06 against r²SCAN": {"on_each_member's_sign": {"agree": 3, "disagree": 0}, "on_each_pair's_order": {"agree": 0, "disagree": 0, "too_close_to_tell": 3}, "mean_difference": -0.19, "mean_absolute_difference_as_percent_of_the_mean_size": 5.5, "mean_absolute_difference_in_changes_between_members_as_percent_of_their_mean_size": null}, "DD-PBE0 against r²SCAN": {"on_each_member's_sign": {"agree": 3, "disagree": 0}, "on_each_pair's_order": {"agree": 0, "disagree": 0, "too_close_to_tell": 3}, "mean_difference": -0.13, "mean_absolute_difference_as_percent_of_the_mean_size": 3.8, "mean_absolute_difference_in_changes_between_members_as_percent_of_their_mean_size": null}, "HISS against r²SCAN": {"on_each_member's_sign": {"agree": 3, "disagree": 0}, "on_each_pair's_order": {"agree": 0, "disagree": 0, "too_close_to_tell": 3}, "mean_difference": 0.217, "mean_absolute_difference_as_percent_of_the_mean_size": 6.3, "mean_absolute_difference_in_changes_between_members_as_percent_of_their_mean_size": null}, "HSE06, relaxed against r²SCAN": {"on_each_member's_sign": {"agree": 3, "disagree": 0}, "on_each_pair's_order": {"agree": 0, "disagree": 0, "too_close_to_tell": 3}, "mean_difference": -0.193, "mean_absolute_difference_as_percent_of_the_mean_size": 5.6, "mean_absolute_difference_in_changes_between_members_as_percent_of_their_mean_size": null}}}, {"quantity": "the mean over sites of the trapped electrons' Kohn–Sham level, where it's the highest filled one, at charge 0, from the conduction edge, in eV", "methods_and_checks": ["Plane-wave PAW DFT, in periodic amorphous cells of 52 to 72 metal atoms that a learned potential quenched and r²SCAN relaxed. r²SCAN found the structures, and the hybrids are single points there. DD-PBE0 has 1/ε∞ of exact exchange, and HISS is a double range-separated hybrid. \"HSE06, relaxed\" is no single point, but has each structure converged again in HSE06. At each charge DFT relaxed starting structures about the site, and for a full shell that stayed there a learned potential proposed more. The lowest form at the site was taken, which needn't be the lowest in the cell. Where hops were searched, it then settled, step by step, into any lower minimum that it reaches with its electrons kept, either over less than 0.2 eV or, if that minimum is no hop away, by a way no higher than its lowest hop. Values are for the settled form unless they say otherwise. A vacancy lies at that O site of the perfect film which is left over when all O are matched to those by the least movement, so it can move while trapped electrons stay on some of the same metals. An ionised one often settles at another site, and its main level then includes that move. Annealing, which wasn't done, would let an ionised one find lower sites and the glass close up further about it, and so raise its levels. Where no other start held two electrons, some moved metals or an O by 1 to 3 Å to make room for them, and how fast such a form arises is unknown. A formation energy has the Fermi level at the conduction edge, counts O from ½O₂ and H from ½H₂ at rest, and has Kumagai and Oba's correction for a charge's images. A level (q/q′) is the Fermi level at which those charges tie. Levels are counted from the same method's conduction edge in the perfect cell, with its atoms at rest, so a negative one is in the gap and a positive one in the band. A site that has no such form, as one that traps nothing, has no value. Two sites of a cell that give the same values, as where they lead to one form, count once. The methods share their sites, so they can agree on a difference that is only the sites' scatter, and the margin is only about one standard error of a difference. A random sample of defects was repeated, across some tens of amorphous oxides of In or Sn with various other cations. From each method's conduction edge, 136 levels lay on average 0.53 eV higher in r²SCAN than in the RPA with G₀W₀'s edge, and 0.38 higher in HSE06 (20 and 14% of G₀W₀'s gap). DD-PBE0's and HISS's differed from the RPA's by 2 and 4% of it (root mean squares), though their gaps are 19 and 23% wider. None of those was a one-electron level, or that of a hydroxyl's own search. Shallow forms may ionise in a larger cell. Nothing that this method gives for defects in this film has been checked against measurements. Against six measured amorphous oxides with Sn or Mg, HSE06's gaps were on average 31% too narrow, and HISS's and DD-PBE0's 12 and 15% off (root mean squares). What follows is of the same method in oxides of In, Ga and Zn alone. We found no measured thermodynamic level or formation energy of this defect in an amorphous film, so those and their trends with composition are unchecked. In crystalline ZnO, each method makes the vacancy deep, with no stable +1 charge, as is observed. Its filled level's depth there was 32% (1.0 eV) less than its absorption peak's energy in HSE06, which misses our bar of 0.8 eV, and 9 to 11% less in DD-PBE0 and HISS. With no bar set, 53 neutral vacancies' filled levels in amorphous InGaZnO₄ were compared with the mean optical depths of states in two sorts of transistor, which were put down to vacancies only by comparison with DFT. On average HSE06's were 17 and 31% too shallow, DD-PBE0's 36 and 13% too deep, and HISS's within 15%. HSE06's gap of amorphous InGaZnO₄ is 21% under measured ones, and DD-PBE0's and HISS's are 8 to 9% over."], "members": [{"member": "Sn:Zn = 1:2, in cells of 154 atoms, cooled at 30 K/ps", "note": "Over 21 of 24 sites, with a standard error of about 0.07. It leaves out any site whose level is buried in the valence band in one of these methods, and so may be too shallow. At 1 of those 21 sites it rests on a form that is shallow in r²SCAN, with a filled level over the conduction edge or within 0.3 eV of it, and half or more of such forms ionised in a larger cell of an In–Ga–Zn oxide.", "r²SCAN": -0.7, "HSE06": -1.34, "DD-PBE0": -2.14, "HISS": -1.89, "HSE06, relaxed": -1.42}, {"member": "Al:Sn:Zn = 1:2:4, in cells of 165 atoms, cooled at 30 K/ps", "note": "Over 10 of 12 sites, with a standard error of about 0.08. It leaves out any site whose level is buried in the valence band in one of these methods, and so may be too shallow.", "r²SCAN": -0.83, "HSE06": -1.47, "DD-PBE0": -2.41, "HISS": -2.0, "HSE06, relaxed": -1.54}, {"member": "Ga:Sn:Zn = 1:2:4, in cells of 165 atoms, cooled at 30 K/ps", "note": "Over 10 of 12 sites, with a standard error of about 0.11. It leaves out any site whose level is buried in the valence band in one of these methods, and so may be too shallow. At 1 of those 10 sites it rests on a form that is shallow in r²SCAN, with a filled level over the conduction edge or within 0.3 eV of it, and half or more of such forms ionised in a larger cell of an In–Ga–Zn oxide.", "r²SCAN": -0.7, "HSE06": -1.32, "DD-PBE0": -2.16, "HISS": -1.84, "HSE06, relaxed": -1.41}], "agreement": {"margin": 0.16, "all methods": {"on_each_member's_sign": {"agree": 3, "disagree": 0}, "on_each_pair's_order": {"agree": 0, "disagree": 0, "too_close_to_tell": 3}}, "HSE06 against r²SCAN": {"on_each_member's_sign": {"agree": 3, "disagree": 0}, "on_each_pair's_order": {"agree": 0, "disagree": 0, "too_close_to_tell": 3}, "mean_difference": -0.633, "mean_absolute_difference_as_percent_of_the_mean_size": 85.2, "mean_absolute_difference_in_changes_between_members_as_percent_of_their_mean_size": null}, "DD-PBE0 against r²SCAN": {"on_each_member's_sign": {"agree": 3, "disagree": 0}, "on_each_pair's_order": {"agree": 0, "disagree": 0, "too_close_to_tell": 3}, "mean_difference": -1.49, "mean_absolute_difference_as_percent_of_the_mean_size": 200.9, "mean_absolute_difference_in_changes_between_members_as_percent_of_their_mean_size": null}, "HISS against r²SCAN": {"on_each_member's_sign": {"agree": 3, "disagree": 0}, "on_each_pair's_order": {"agree": 0, "disagree": 0, "too_close_to_tell": 3}, "mean_difference": -1.17, "mean_absolute_difference_as_percent_of_the_mean_size": 157.0, "mean_absolute_difference_in_changes_between_members_as_percent_of_their_mean_size": null}, "HSE06, relaxed against r²SCAN": {"on_each_member's_sign": {"agree": 3, "disagree": 0}, "on_each_pair's_order": {"agree": 0, "disagree": 0, "too_close_to_tell": 3}, "mean_difference": -0.713, "mean_absolute_difference_as_percent_of_the_mean_size": 96.0, "mean_absolute_difference_in_changes_between_members_as_percent_of_their_mean_size": null}}}, {"quantity": "the mean over sites of the level (+2/0) from the conduction edge with both charges at the chosen site, before any settling elsewhere, in eV", "methods_and_checks": ["Plane-wave PAW DFT, in periodic amorphous cells of 52 to 72 metal atoms that a learned potential quenched and r²SCAN relaxed. r²SCAN found the structures, and the hybrids are single points there. DD-PBE0 has 1/ε∞ of exact exchange, and HISS is a double range-separated hybrid. \"HSE06, relaxed\" is no single point, but has each structure converged again in HSE06. At each charge DFT relaxed starting structures about the site, and for a full shell that stayed there a learned potential proposed more. The lowest form at the site was taken, which needn't be the lowest in the cell. Where hops were searched, it then settled, step by step, into any lower minimum that it reaches with its electrons kept, either over less than 0.2 eV or, if that minimum is no hop away, by a way no higher than its lowest hop. Values are for the settled form unless they say otherwise. A vacancy lies at that O site of the perfect film which is left over when all O are matched to those by the least movement, so it can move while trapped electrons stay on some of the same metals. An ionised one often settles at another site, and its main level then includes that move. Annealing, which wasn't done, would let an ionised one find lower sites and the glass close up further about it, and so raise its levels. Where no other start held two electrons, some moved metals or an O by 1 to 3 Å to make room for them, and how fast such a form arises is unknown. A formation energy has the Fermi level at the conduction edge, counts O from ½O₂ and H from ½H₂ at rest, and has Kumagai and Oba's correction for a charge's images. A level (q/q′) is the Fermi level at which those charges tie. Levels are counted from the same method's conduction edge in the perfect cell, with its atoms at rest, so a negative one is in the gap and a positive one in the band. A site that has no such form, as one that traps nothing, has no value. Two sites of a cell that give the same values, as where they lead to one form, count once. The methods share their sites, so they can agree on a difference that is only the sites' scatter, and the margin is only about one standard error of a difference. A random sample of defects was repeated, across some tens of amorphous oxides of In or Sn with various other cations. From each method's conduction edge, 136 levels lay on average 0.53 eV higher in r²SCAN than in the RPA with G₀W₀'s edge, and 0.38 higher in HSE06 (20 and 14% of G₀W₀'s gap). DD-PBE0's and HISS's differed from the RPA's by 2 and 4% of it (root mean squares), though their gaps are 19 and 23% wider. None of those was a one-electron level, or that of a hydroxyl's own search. Shallow forms may ionise in a larger cell. Nothing that this method gives for defects in this film has been checked against measurements. Against six measured amorphous oxides with Sn or Mg, HSE06's gaps were on average 31% too narrow, and HISS's and DD-PBE0's 12 and 15% off (root mean squares). What follows is of the same method in oxides of In, Ga and Zn alone. We found no measured thermodynamic level or formation energy of this defect in an amorphous film, so those and their trends with composition are unchecked. In crystalline ZnO, each method makes the vacancy deep, with no stable +1 charge, as is observed. Its filled level's depth there was 32% (1.0 eV) less than its absorption peak's energy in HSE06, which misses our bar of 0.8 eV, and 9 to 11% less in DD-PBE0 and HISS. With no bar set, 53 neutral vacancies' filled levels in amorphous InGaZnO₄ were compared with the mean optical depths of states in two sorts of transistor, which were put down to vacancies only by comparison with DFT. On average HSE06's were 17 and 31% too shallow, DD-PBE0's 36 and 13% too deep, and HISS's within 15%. HSE06's gap of amorphous InGaZnO₄ is 21% under measured ones, and DD-PBE0's and HISS's are 8 to 9% over."], "members": [{"member": "Sn:Zn = 1:2, in cells of 154 atoms, cooled at 30 K/ps", "note": "Over 23 of 24 sites, with a standard error of about 0.06. At 1 of those 23 sites it rests on a form that is shallow in r²SCAN, with a filled level over the conduction edge or within 0.3 eV of it, and half or more of such forms ionised in a larger cell of an In–Ga–Zn oxide.", "r²SCAN": 0.04, "HSE06": -0.17, "DD-PBE0": -0.54, "HISS": -0.49, "HSE06, relaxed": -0.21}, {"member": "Al:Sn:Zn = 1:2:4, in cells of 165 atoms, cooled at 30 K/ps", "note": "Over 12 of 12 sites, with a standard error of about 0.10.", "r²SCAN": -0.14, "HSE06": -0.36, "DD-PBE0": -0.8, "HISS": -0.67, "HSE06, relaxed": -0.4}, {"member": "Ga:Sn:Zn = 1:2:4, in cells of 165 atoms, cooled at 30 K/ps", "note": "Over 11 of 12 sites, with a standard error of about 0.09. At 1 of those 11 sites it rests on a form that is shallow in r²SCAN, with a filled level over the conduction edge or within 0.3 eV of it, and half or more of such forms ionised in a larger cell of an In–Ga–Zn oxide.", "r²SCAN": 0.02, "HSE06": -0.19, "DD-PBE0": -0.59, "HISS": -0.51, "HSE06, relaxed": -0.24}], "agreement": {"margin": 0.14, "all methods": {"on_each_member's_sign": {"agree": 0, "disagree": 0, "too_close_to_tell": 3}, "on_each_pair's_order": {"agree": 2, "disagree": 0, "too_close_to_tell": 1}}, "HSE06 against r²SCAN": {"on_each_member's_sign": {"agree": 0, "disagree": 0, "too_close_to_tell": 3}, "on_each_pair's_order": {"agree": 2, "disagree": 0, "too_close_to_tell": 1}, "mean_difference": -0.213, "mean_absolute_difference_as_percent_of_the_mean_size": null, "mean_absolute_difference_in_changes_between_members_as_percent_of_their_mean_size": null}, "DD-PBE0 against r²SCAN": {"on_each_member's_sign": {"agree": 0, "disagree": 0, "too_close_to_tell": 3}, "on_each_pair's_order": {"agree": 2, "disagree": 0, "too_close_to_tell": 1}, "mean_difference": -0.617, "mean_absolute_difference_as_percent_of_the_mean_size": null, "mean_absolute_difference_in_changes_between_members_as_percent_of_their_mean_size": null}, "HISS against r²SCAN": {"on_each_member's_sign": {"agree": 0, "disagree": 0, "too_close_to_tell": 3}, "on_each_pair's_order": {"agree": 2, "disagree": 0, "too_close_to_tell": 1}, "mean_difference": -0.53, "mean_absolute_difference_as_percent_of_the_mean_size": null, "mean_absolute_difference_in_changes_between_members_as_percent_of_their_mean_size": null}, "HSE06, relaxed against r²SCAN": {"on_each_member's_sign": {"agree": 0, "disagree": 0, "too_close_to_tell": 3}, "on_each_pair's_order": {"agree": 2, "disagree": 0, "too_close_to_tell": 1}, "mean_difference": -0.257, "mean_absolute_difference_as_percent_of_the_mean_size": null, "mean_absolute_difference_in_changes_between_members_as_percent_of_their_mean_size": null}}}, {"quantity": "the mean over sites of the barrier of the lowest hop found at charge +2 (the vacancy moves), in eV", "methods_and_checks": ["Plane-wave PAW DFT, in periodic amorphous cells of 52 to 72 metal atoms that a learned potential quenched and r²SCAN relaxed. r²SCAN found the structures, and the hybrids are single points there. DD-PBE0 has 1/ε∞ of exact exchange, and HISS is a double range-separated hybrid. \"HSE06, relaxed\" is no single point, but has each structure converged again in HSE06. At each charge DFT relaxed starting structures about the site, and for a full shell that stayed there a learned potential proposed more. The lowest form at the site was taken, which needn't be the lowest in the cell. Where hops were searched, it then settled, step by step, into any lower minimum that it reaches with its electrons kept, either over less than 0.2 eV or, if that minimum is no hop away, by a way no higher than its lowest hop. Values are for the settled form unless they say otherwise. A vacancy lies at that O site of the perfect film which is left over when all O are matched to those by the least movement, so it can move while trapped electrons stay on some of the same metals. An ionised one often settles at another site, and its main level then includes that move. Annealing, which wasn't done, would let an ionised one find lower sites and the glass close up further about it, and so raise its levels. Where no other start held two electrons, some moved metals or an O by 1 to 3 Å to make room for them, and how fast such a form arises is unknown. A hop moves an O or H by over 1.5 Å to another site, or changes what an H is bonded to. It keeps any trapped electrons at every minimum and saddle on its way, and in r²SCAN has a barrier back of at least 0.15 eV. Its barrier is r²SCAN's highest saddle over the start, with no zero-point energy or correction for images. Where it has several, those within 0.1 eV of that one were tested too, and some lower ones, as where its prefactor is large. Its rate adds the waiting time over any of them that lengthens the wait by a quarter or more in some method. An untested one may still be the slowest. A rate is along that one way, and counts no time in any minimum but the start. A hop's end may fall further. A single hop may be undone, so these aren't the activation energies of diffusion. A hop is a site's lowest of its sort in r²SCAN, even where the defect would sooner ionise. A site has no value where none of that sort was converged, and may have none where its search suggests a lower one, so those that have one needn't be typical. Nor has it one in a method in which the hop is shallow, with a filled level at its start or a counted saddle over the conduction edge or within 0.3 eV of it. Two sites of a cell that give the same values, as where they lead to one form, count once. The methods share their sites, so they can agree on a difference that is only the sites' scatter, and the margin is only about one standard error of a difference. A random sample of defects was repeated, across some tens of amorphous oxides of In or Sn with various other cations. Against the RPA at the same structures, 227 barriers differed by 14% of their mean in r²SCAN, 8% in HSE06, 7% in DD-PBE0 and 18% in HISS (root mean squares). On average r²SCAN's were 7% lower, and HISS's 7% higher. The following tests are of the same methods in amorphous In–Ga–Zn oxides, and not in this film. Converged again in cells eight times as large, in r²SCAN at the lower cutoff, 61 barriers moved by 0.10 eV (root mean square; 12% of their mean), and most where the defect rearranges the film widely. Nine more had saddles whose filled level lay over r²SCAN's conduction edge or within 0.3 eV of it, and at least four of those ionised. Even with their electrons kept at the defect, the nine fell by 25% on average (17% in HSE06 at those structures), and two by over 75%. Nothing that this method gives for defects in this film has been checked against measurements. Against six measured amorphous oxides with Sn or Mg, HSE06's gaps were on average 31% too narrow, and HISS's and DD-PBE0's 12 and 15% off (root mean squares). What follows is of the same method in oxides of In, Ga and Zn alone. We found no measured barrier or rate that is known to be this defect's, so these values are unchecked. Models of films' anneals and transistors' drift that were built on like calculations have missed their tests against measurements."], "members": [{"member": "Sn:Zn = 1:2, in cells of 154 atoms, cooled at 30 K/ps", "note": "Over 20 of 24 sites, with a standard error of about 0.08.", "r²SCAN": 0.48, "HSE06": 0.51, "DD-PBE0": 0.52, "HISS": 0.59, "HSE06, relaxed": 0.51}, {"member": "Al:Sn:Zn = 1:2:4, in cells of 165 atoms, cooled at 30 K/ps", "note": "Over 12 of 12 sites, with a standard error of about 0.11.", "r²SCAN": 0.61, "HSE06": 0.65, "DD-PBE0": 0.68, "HISS": 0.75, "HSE06, relaxed": 0.65}, {"member": "Ga:Sn:Zn = 1:2:4, in cells of 165 atoms, cooled at 30 K/ps", "note": "Over 12 of 12 sites, with a standard error of about 0.11.", "r²SCAN": 0.64, "HSE06": 0.65, "DD-PBE0": 0.66, "HISS": 0.71, "HSE06, relaxed": 0.65}], "agreement": {"margin": 0.16, "all methods": {"on_each_member's_sign": {"agree": 3, "disagree": 0}, "on_each_pair's_order": {"agree": 0, "disagree": 0, "too_close_to_tell": 3}}, "HSE06 against r²SCAN": {"on_each_member's_sign": {"agree": 3, "disagree": 0}, "on_each_pair's_order": {"agree": 0, "disagree": 0, "too_close_to_tell": 3}, "mean_difference": 0.0267, "mean_absolute_difference_as_percent_of_the_mean_size": 4.6, "mean_absolute_difference_in_changes_between_members_as_percent_of_their_mean_size": null}, "DD-PBE0 against r²SCAN": {"on_each_member's_sign": {"agree": 3, "disagree": 0}, "on_each_pair's_order": {"agree": 0, "disagree": 0, "too_close_to_tell": 3}, "mean_difference": 0.0433, "mean_absolute_difference_as_percent_of_the_mean_size": 7.5, "mean_absolute_difference_in_changes_between_members_as_percent_of_their_mean_size": null}, "HISS against r²SCAN": {"on_each_member's_sign": {"agree": 3, "disagree": 0}, "on_each_pair's_order": {"agree": 0, "disagree": 0, "too_close_to_tell": 3}, "mean_difference": 0.107, "mean_absolute_difference_as_percent_of_the_mean_size": 18.5, "mean_absolute_difference_in_changes_between_members_as_percent_of_their_mean_size": null}, "HSE06, relaxed against r²SCAN": {"on_each_member's_sign": {"agree": 3, "disagree": 0}, "on_each_pair's_order": {"agree": 0, "disagree": 0, "too_close_to_tell": 3}, "mean_difference": 0.0267, "mean_absolute_difference_as_percent_of_the_mean_size": 4.6, "mean_absolute_difference_in_changes_between_members_as_percent_of_their_mean_size": null}}}, {"quantity": "the mean over sites of log10 of the rate per second of the lowest hop found at charge +2 (the vacancy moves), at 400 °C", "methods_and_checks": ["Plane-wave PAW DFT, in periodic amorphous cells of 52 to 72 metal atoms that a learned potential quenched and r²SCAN relaxed. r²SCAN found the structures, and the hybrids are single points there. DD-PBE0 has 1/ε∞ of exact exchange, and HISS is a double range-separated hybrid. \"HSE06, relaxed\" is no single point, but has each structure converged again in HSE06. At each charge DFT relaxed starting structures about the site, and for a full shell that stayed there a learned potential proposed more. The lowest form at the site was taken, which needn't be the lowest in the cell. Where hops were searched, it then settled, step by step, into any lower minimum that it reaches with its electrons kept, either over less than 0.2 eV or, if that minimum is no hop away, by a way no higher than its lowest hop. Values are for the settled form unless they say otherwise. A vacancy lies at that O site of the perfect film which is left over when all O are matched to those by the least movement, so it can move while trapped electrons stay on some of the same metals. An ionised one often settles at another site, and its main level then includes that move. Annealing, which wasn't done, would let an ionised one find lower sites and the glass close up further about it, and so raise its levels. Where no other start held two electrons, some moved metals or an O by 1 to 3 Å to make room for them, and how fast such a form arises is unknown. A hop moves an O or H by over 1.5 Å to another site, or changes what an H is bonded to. It keeps any trapped electrons at every minimum and saddle on its way, and in r²SCAN has a barrier back of at least 0.15 eV. Its barrier is r²SCAN's highest saddle over the start, with no zero-point energy or correction for images. Where it has several, those within 0.1 eV of that one were tested too, and some lower ones, as where its prefactor is large. Its rate adds the waiting time over any of them that lengthens the wait by a quarter or more in some method. An untested one may still be the slowest. A rate is along that one way, and counts no time in any minimum but the start. A hop's end may fall further. A single hop may be undone, so these aren't the activation energies of diffusion. A hop is a site's lowest of its sort in r²SCAN, even where the defect would sooner ionise. A site has no value where none of that sort was converged, and may have none where its search suggests a lower one, so those that have one needn't be typical. Nor has it one in a method in which the hop is shallow, with a filled level at its start or a counted saddle over the conduction edge or within 0.3 eV of it. Rates are from harmonic transition-state theory with quantum modes and no thermal expansion, times Skodje and Truhlar's tunnelling factor for a parabolic barrier. A prefactor is one saddle's rate divided by exp(−barrier/kT), so it includes the zero-point energy, which the barrier leaves out. Every method's rate has r²SCAN's prefactor, in which any other mode within 15 cm⁻¹ of zero counts as 15. Two sites of a cell that give the same values, as where they lead to one form, count once. The methods share their sites, so they can agree on a difference that is only the sites' scatter, and the margin is only about one standard error of a difference. A random sample of defects was repeated, across some tens of amorphous oxides of In or Sn with various other cations. Against the RPA at the same structures, 227 barriers differed by 14% of their mean in r²SCAN, 8% in HSE06, 7% in DD-PBE0 and 18% in HISS (root mean squares). On average r²SCAN's were 7% lower, and HISS's 7% higher. The following tests are of the same methods in amorphous In–Ga–Zn oxides, and not in this film. Converged again in cells eight times as large, in r²SCAN at the lower cutoff, 61 barriers moved by 0.10 eV (root mean square; 12% of their mean), and most where the defect rearranges the film widely. Nine more had saddles whose filled level lay over r²SCAN's conduction edge or within 0.3 eV of it, and at least four of those ionised. Even with their electrons kept at the defect, the nine fell by 25% on average (17% in HSE06 at those structures), and two by over 75%. Nothing that this method gives for defects in this film has been checked against measurements. Against six measured amorphous oxides with Sn or Mg, HSE06's gaps were on average 31% too narrow, and HISS's and DD-PBE0's 12 and 15% off (root mean squares). What follows is of the same method in oxides of In, Ga and Zn alone. We found no measured barrier or rate that is known to be this defect's, so these values are unchecked. Models of films' anneals and transistors' drift that were built on like calculations have missed their tests against measurements."], "members": [{"member": "Sn:Zn = 1:2, in cells of 154 atoms, cooled at 30 K/ps", "note": "Over 20 of 24 sites, with a standard error of about 0.61.", "r²SCAN": 9.3, "HSE06": 9.0, "DD-PBE0": 9.0, "HISS": 8.5, "HSE06, relaxed": 9.1}, {"member": "Al:Sn:Zn = 1:2:4, in cells of 165 atoms, cooled at 30 K/ps", "note": "Over 12 of 12 sites, with a standard error of about 0.79.", "r²SCAN": 8.5, "HSE06": 8.2, "DD-PBE0": 8.0, "HISS": 7.4, "HSE06, relaxed": 8.2}, {"member": "Ga:Sn:Zn = 1:2:4, in cells of 165 atoms, cooled at 30 K/ps", "note": "Over 12 of 12 sites, with a standard error of about 0.73.", "r²SCAN": 8.5, "HSE06": 8.4, "DD-PBE0": 8.3, "HISS": 7.9, "HSE06, relaxed": 8.4}], "agreement": {"margin": 1.11, "all methods": {"on_each_member's_sign": {"agree": 3, "disagree": 0}, "on_each_pair's_order": {"agree": 0, "disagree": 0, "too_close_to_tell": 3}}, "HSE06 against r²SCAN": {"on_each_member's_sign": {"agree": 3, "disagree": 0}, "on_each_pair's_order": {"agree": 0, "disagree": 0, "too_close_to_tell": 3}, "mean_difference": -0.233, "mean_absolute_difference_as_percent_of_the_mean_size": 2.7, "mean_absolute_difference_in_changes_between_members_as_percent_of_their_mean_size": null}, "DD-PBE0 against r²SCAN": {"on_each_member's_sign": {"agree": 3, "disagree": 0}, "on_each_pair's_order": {"agree": 0, "disagree": 0, "too_close_to_tell": 3}, "mean_difference": -0.333, "mean_absolute_difference_as_percent_of_the_mean_size": 3.8, "mean_absolute_difference_in_changes_between_members_as_percent_of_their_mean_size": null}, "HISS against r²SCAN": {"on_each_member's_sign": {"agree": 3, "disagree": 0}, "on_each_pair's_order": {"agree": 0, "disagree": 0, "too_close_to_tell": 3}, "mean_difference": -0.833, "mean_absolute_difference_as_percent_of_the_mean_size": 9.5, "mean_absolute_difference_in_changes_between_members_as_percent_of_their_mean_size": null}, "HSE06, relaxed against r²SCAN": {"on_each_member's_sign": {"agree": 3, "disagree": 0}, "on_each_pair's_order": {"agree": 0, "disagree": 0, "too_close_to_tell": 3}, "mean_difference": -0.2, "mean_absolute_difference_as_percent_of_the_mean_size": 2.3, "mean_absolute_difference_in_changes_between_members_as_percent_of_their_mean_size": null}}}, {"quantity": "the mean over sites of the barrier of the lowest hop found at charge 0 (the vacancy moves), in eV", "methods_and_checks": ["Plane-wave PAW DFT, in periodic amorphous cells of 52 to 72 metal atoms that a learned potential quenched and r²SCAN relaxed. r²SCAN found the structures, and the hybrids are single points there. DD-PBE0 has 1/ε∞ of exact exchange, and HISS is a double range-separated hybrid. \"HSE06, relaxed\" is no single point, but has each structure converged again in HSE06. At each charge DFT relaxed starting structures about the site, and for a full shell that stayed there a learned potential proposed more. The lowest form at the site was taken, which needn't be the lowest in the cell. Where hops were searched, it then settled, step by step, into any lower minimum that it reaches with its electrons kept, either over less than 0.2 eV or, if that minimum is no hop away, by a way no higher than its lowest hop. Values are for the settled form unless they say otherwise. A vacancy lies at that O site of the perfect film which is left over when all O are matched to those by the least movement, so it can move while trapped electrons stay on some of the same metals. An ionised one often settles at another site, and its main level then includes that move. Annealing, which wasn't done, would let an ionised one find lower sites and the glass close up further about it, and so raise its levels. Where no other start held two electrons, some moved metals or an O by 1 to 3 Å to make room for them, and how fast such a form arises is unknown. A hop moves an O or H by over 1.5 Å to another site, or changes what an H is bonded to. It keeps any trapped electrons at every minimum and saddle on its way, and in r²SCAN has a barrier back of at least 0.15 eV. Its barrier is r²SCAN's highest saddle over the start, with no zero-point energy or correction for images. Where it has several, those within 0.1 eV of that one were tested too, and some lower ones, as where its prefactor is large. Its rate adds the waiting time over any of them that lengthens the wait by a quarter or more in some method. An untested one may still be the slowest. A rate is along that one way, and counts no time in any minimum but the start. A hop's end may fall further. A single hop may be undone, so these aren't the activation energies of diffusion. A hop is a site's lowest of its sort in r²SCAN, even where the defect would sooner ionise. A site has no value where none of that sort was converged, and may have none where its search suggests a lower one, so those that have one needn't be typical. Nor has it one in a method in which the hop is shallow, with a filled level at its start or a counted saddle over the conduction edge or within 0.3 eV of it. Two sites of a cell that give the same values, as where they lead to one form, count once. The methods share their sites, so they can agree on a difference that is only the sites' scatter, and the margin is only about one standard error of a difference. A random sample of defects was repeated, across some tens of amorphous oxides of In or Sn with various other cations. Against the RPA at the same structures, 227 barriers differed by 14% of their mean in r²SCAN, 8% in HSE06, 7% in DD-PBE0 and 18% in HISS (root mean squares). On average r²SCAN's were 7% lower, and HISS's 7% higher. The following tests are of the same methods in amorphous In–Ga–Zn oxides, and not in this film. Converged again in cells eight times as large, in r²SCAN at the lower cutoff, 61 barriers moved by 0.10 eV (root mean square; 12% of their mean), and most where the defect rearranges the film widely. Nine more had saddles whose filled level lay over r²SCAN's conduction edge or within 0.3 eV of it, and at least four of those ionised. Even with their electrons kept at the defect, the nine fell by 25% on average (17% in HSE06 at those structures), and two by over 75%. Nothing that this method gives for defects in this film has been checked against measurements. Against six measured amorphous oxides with Sn or Mg, HSE06's gaps were on average 31% too narrow, and HISS's and DD-PBE0's 12 and 15% off (root mean squares). What follows is of the same method in oxides of In, Ga and Zn alone. We found no measured barrier or rate that is known to be this defect's, so these values are unchecked. Models of films' anneals and transistors' drift that were built on like calculations have missed their tests against measurements."], "members": [{"member": "Sn:Zn = 1:2, in cells of 154 atoms, cooled at 30 K/ps", "note": "Over 18 of 24 sites, with a standard error of about 0.10. In r²SCAN the defect would probably ionise first at 15 of them, and the hop is shallow at 14 of them, where a larger cell would probably lower its barrier.", "DD-PBE0": 1.46}, {"member": "Al:Sn:Zn = 1:2:4, in cells of 165 atoms, cooled at 30 K/ps", "note": "Over 9 of 12 sites, with a standard error of about 0.18. In r²SCAN the defect would probably ionise first at 5 of them, and the hop is shallow at 3 of them, where a larger cell would probably lower its barrier.", "HSE06": 1.48, "DD-PBE0": 1.58, "HISS": 1.81}, {"member": "Ga:Sn:Zn = 1:2:4, in cells of 165 atoms, cooled at 30 K/ps", "note": "Over 8 of 12 sites, with a standard error of about 0.34. In r²SCAN the defect would probably ionise first at 6 of them, and the hop is shallow at 7 of them, where a larger cell would probably lower its barrier.", "DD-PBE0": 1.54}]}, {"quantity": "the mean over sites of log10 of the rate per second of the lowest hop found at charge 0 (the vacancy moves), at 400 °C", "methods_and_checks": ["Plane-wave PAW DFT, in periodic amorphous cells of 52 to 72 metal atoms that a learned potential quenched and r²SCAN relaxed. r²SCAN found the structures, and the hybrids are single points there. DD-PBE0 has 1/ε∞ of exact exchange, and HISS is a double range-separated hybrid. \"HSE06, relaxed\" is no single point, but has each structure converged again in HSE06. At each charge DFT relaxed starting structures about the site, and for a full shell that stayed there a learned potential proposed more. The lowest form at the site was taken, which needn't be the lowest in the cell. Where hops were searched, it then settled, step by step, into any lower minimum that it reaches with its electrons kept, either over less than 0.2 eV or, if that minimum is no hop away, by a way no higher than its lowest hop. Values are for the settled form unless they say otherwise. A vacancy lies at that O site of the perfect film which is left over when all O are matched to those by the least movement, so it can move while trapped electrons stay on some of the same metals. An ionised one often settles at another site, and its main level then includes that move. Annealing, which wasn't done, would let an ionised one find lower sites and the glass close up further about it, and so raise its levels. Where no other start held two electrons, some moved metals or an O by 1 to 3 Å to make room for them, and how fast such a form arises is unknown. A hop moves an O or H by over 1.5 Å to another site, or changes what an H is bonded to. It keeps any trapped electrons at every minimum and saddle on its way, and in r²SCAN has a barrier back of at least 0.15 eV. Its barrier is r²SCAN's highest saddle over the start, with no zero-point energy or correction for images. Where it has several, those within 0.1 eV of that one were tested too, and some lower ones, as where its prefactor is large. Its rate adds the waiting time over any of them that lengthens the wait by a quarter or more in some method. An untested one may still be the slowest. A rate is along that one way, and counts no time in any minimum but the start. A hop's end may fall further. A single hop may be undone, so these aren't the activation energies of diffusion. A hop is a site's lowest of its sort in r²SCAN, even where the defect would sooner ionise. A site has no value where none of that sort was converged, and may have none where its search suggests a lower one, so those that have one needn't be typical. Nor has it one in a method in which the hop is shallow, with a filled level at its start or a counted saddle over the conduction edge or within 0.3 eV of it. Rates are from harmonic transition-state theory with quantum modes and no thermal expansion, times Skodje and Truhlar's tunnelling factor for a parabolic barrier. A prefactor is one saddle's rate divided by exp(−barrier/kT), so it includes the zero-point energy, which the barrier leaves out. Every method's rate has r²SCAN's prefactor, in which any other mode within 15 cm⁻¹ of zero counts as 15. Two sites of a cell that give the same values, as where they lead to one form, count once. The methods share their sites, so they can agree on a difference that is only the sites' scatter, and the margin is only about one standard error of a difference. A random sample of defects was repeated, across some tens of amorphous oxides of In or Sn with various other cations. Against the RPA at the same structures, 227 barriers differed by 14% of their mean in r²SCAN, 8% in HSE06, 7% in DD-PBE0 and 18% in HISS (root mean squares). On average r²SCAN's were 7% lower, and HISS's 7% higher. The following tests are of the same methods in amorphous In–Ga–Zn oxides, and not in this film. Converged again in cells eight times as large, in r²SCAN at the lower cutoff, 61 barriers moved by 0.10 eV (root mean square; 12% of their mean), and most where the defect rearranges the film widely. Nine more had saddles whose filled level lay over r²SCAN's conduction edge or within 0.3 eV of it, and at least four of those ionised. Even with their electrons kept at the defect, the nine fell by 25% on average (17% in HSE06 at those structures), and two by over 75%. Nothing that this method gives for defects in this film has been checked against measurements. Against six measured amorphous oxides with Sn or Mg, HSE06's gaps were on average 31% too narrow, and HISS's and DD-PBE0's 12 and 15% off (root mean squares). What follows is of the same method in oxides of In, Ga and Zn alone. We found no measured barrier or rate that is known to be this defect's, so these values are unchecked. Models of films' anneals and transistors' drift that were built on like calculations have missed their tests against measurements."], "members": [{"member": "Sn:Zn = 1:2, in cells of 154 atoms, cooled at 30 K/ps", "note": "Over 15 of 24 sites, with a standard error of about 0.59. In r²SCAN the defect would probably ionise first at 12 of them, and the hop is shallow at 12 of them, where a larger cell would probably lower its barrier.", "DD-PBE0": 3.0}, {"member": "Al:Sn:Zn = 1:2:4, in cells of 165 atoms, cooled at 30 K/ps", "note": "Over 9 of 12 sites, with a standard error of about 1.17. In r²SCAN the defect would probably ionise first at 5 of them, and the hop is shallow at 3 of them, where a larger cell would probably lower its barrier.", "HSE06": 2.6, "DD-PBE0": 1.9, "HISS": 0.2}, {"member": "Ga:Sn:Zn = 1:2:4, in cells of 165 atoms, cooled at 30 K/ps", "note": "Over 8 of 12 sites, with a standard error of about 2.30. In r²SCAN the defect would probably ionise first at 6 of them, and the hop is shallow at 7 of them, where a larger cell would probably lower its barrier.", "DD-PBE0": 2.6}]}]}